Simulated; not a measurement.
{"formula": "BaTiTeO6", "space_group": "P-31c", "property": "orbital make-up of the electronic states", "method": {"name": "r²SCAN, with Löwdin's projections of the states", "program": "our DFT code", "known_error": "In our tests on 61 crystals, our DFT code and VASP agreed within 0.05 eV on a centre and 1 point on a share nine times in ten, but another choice of orbitals often changes a share by 10 to 60% of itself, and typically moves a centre by 0.1 eV, or by 0.3 for an early metal's d and 0.7 for a metal's p."}, "notes": ["Our DFT code projects the states on free atoms' orbitals, made orthogonal by Löwdin's method, and our own script averages over energy, so counts and shares are approximate.", "A shell's centre is the mean energy of the middle 80% of its filled states, over all its element's atoms, and its marks are the means around their 10% and 90% points. Its count includes its share of the bonds, so a formally empty shell has one too.", "What a shell has below the lowest energy that is counted, as in the 2s bands of N, O and F, is left out, so its count can be short.", "Energies are from the valence-band top, and states are counted down to −12 eV, or −17 for Ba 5p and Te 5s. A shell may have gaps between its marks, so its centre is a mean and needn't be a level. Weight in a distant band can pull a mark far out, and the centre too.", "The shares of the highest filled and the lowest empty state are means over any states that are degenerate with them. Those within 0.3 eV can differ, since a flatter band nearby can outweigh that state.", "The rest of the states lies in shells that aren't named, such as most elements' outer s, or in no orbital, as between the atoms. Most metals' empty p shells aren't projected on, so their neighbours' counts and shares take in part of that weight.", "The empty d shell of Ba is projected on for the shares, and not for the counts.", "The d shell of Ba is wide enough to take in part of the neighbours' states, so its weight in the filled states can be too high.", "These states are calculated without spin–orbit coupling, which would split Ba 5p and Te 5p.", "The remaining notes are on the crystal's structure and ground state.", "In a wide-gap oxide of Ti, V, Nb, Ta, Mo or W, the gap in r²SCAN is typically 0 to 15% below the measured edge of absorption, by our tests."], "values": {"filled_shells": {"Ba 5p": {"electrons_per_atom": 5.9, "centre_eV": -9.73, "lower_mark_eV": -10.0, "upper_mark_eV": -8.4}, "Ti 3d": {"electrons_per_atom": 1.9, "centre_eV": -2.55, "lower_mark_eV": -4.8, "upper_mark_eV": -0.9}, "Te 5s": {"electrons_per_atom": 0.7, "centre_eV": -8.47, "lower_mark_eV": -9.7, "upper_mark_eV": -7.8}, "Te 5p": {"electrons_per_atom": 1.2, "centre_eV": -4.74, "lower_mark_eV": -5.0, "upper_mark_eV": -3.7}, "O 2p": {"electrons_per_atom": 5.0, "centre_eV": -1.83, "lower_mark_eV": -4.9, "upper_mark_eV": -0.4}}, "shares_within_0.3_eV_of_the_valence_band_top_percent": {"O 2p": 95, "Ba 5d": 1, "Ti 3d": 1, "the rest": 3}, "shares_within_0.3_eV_of_the_conduction_band_bottom_percent": {"Ti 3d": 60, "O 2p": 18, "Te 5s": 14, "Ba 5d": 1, "the rest": 7}, "shares_of_the_highest_filled_state_percent": {"O 2p": 95, "the rest": 5}, "shares_of_the_lowest_empty_state_percent": {"Ti 3d": 58, "O 2p": 16, "Te 5s": 15, "Ba 5d": 1, "the rest": 9}}, "structure": {"cell": {"a": 5.233, "c": 11.494}, "sites": [["Ba", "2b", 0, 0, 0], ["Ti", "2c", "1/3", "2/3", 0.25], ["Te", "2d", "2/3", "1/3", 0.25], ["O", "12i", 0.0058, 0.3938, 0.6548]], "relaxed_in": "r²SCAN", "starting_structure": "a calculated one from the Alexandria database"}, "ground_state": {"method": "r²SCAN", "program": "our DFT code", "energy_above_hull_meV_per_atom": 0, "magnetic_order": "none"}, "notes_on_the_results": {"notes": ["The highest energy at which Ba 5p holds most of the states is −9.55 eV, and the next band begins 0.70 eV above that."]}, "run_times": {"this_property": ["Our DFT code, r²SCAN single point with density of states, 2 runs (18 atoms, 108 k-points, 720-point k-mesh for the density of states): 18 to 20 s each on 16 vCPUs (AMD EPYC).", "Of these, the runs added for the analysis of the shells (methods run: r²SCAN) used 4.8 vCPU-minutes.", "Of these, the runs added for the analysis of the band edges (methods run: r²SCAN) used 5.3 vCPU-minutes.", "A calculation may also rest on runs that weren't added for it."]}}